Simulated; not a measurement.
{"formula": "Ca2PtB10", "space_group": "Pbam", "property": "electric field gradients and quadrupole couplings", "method": {"name": "r²SCAN", "program": "dft", "known_error": "In our tests on 74 crystals, 83 quadrupole couplings of various elements lay typically 10% from the measured ones, and within 25% four times in five, though small ones can be far off."}, "notes": ["The gradients are for atoms at rest. Vzz is the tensor's principal value of largest size. A coupling is the size of eQVzz/h, for the isotope's tabulated quadrupole moment Q (Stone, IAEA, INDC(NDS)-0833, 2021). A site's number counts its element's sites in the structure's order.", "Spin–orbit coupling is left out, which can move the gradients at and beside Pt. In our tests it moved some heavy elements' by next to nothing, and Bi's in Bi₂Se₃ by over half."], "caution": "Some of these results are doubtful; see the notes after them.", "structure": {"cell": {"a": 5.717, "b": 11.389, "c": 4.208}, "sites": [["Ca", "4g", 0.202, 0.3643, 0], ["Pt", "2b", 0, 0, 0.5], ["B", "4h", 0.0522, 0.193, 0.5], ["B", "4h", 0.1186, 0.544, 0.5], ["B", "4h", 0.1438, 0.6972, 0.5], ["B", "8i", 0.217, 0.1186, 0.2008]], "relaxed_in": "r²SCAN", "starting_structure": "a calculated one from the Alexandria database"}, "values": {"sites": {"Ca": {"Vzz_1e21_V_per_m2": 1.25, "asymmetry": 0.19, "isotope": "43Ca", "quadrupole_coupling_size_MHz": 1.24, "highest_NQR_line_MHz": 0.264}, "Pt": {"Vzz_1e21_V_per_m2": null}, "B1": {"Vzz_1e21_V_per_m2": -1.34, "asymmetry": 0.09, "Vzz_axis": "towards a neighbouring B", "isotope": "11B", "quadrupole_coupling_size_MHz": 1.31, "highest_NQR_line_MHz": 0.656}, "B2": {"Vzz_1e21_V_per_m2": -1.34, "asymmetry": 0.25, "Vzz_axis": "towards a neighbouring B", "isotope": "11B", "quadrupole_coupling_size_MHz": 1.31, "highest_NQR_line_MHz": 0.663}, "B3": {"Vzz_1e21_V_per_m2": -1.25, "asymmetry": 0.16, "Vzz_axis": "towards a neighbouring B", "isotope": "11B", "quadrupole_coupling_size_MHz": 1.23, "highest_NQR_line_MHz": 0.617}, "B4": {"Vzz_1e21_V_per_m2": -1.19, "asymmetry": 0.2, "Vzz_axis": "towards a neighbouring B", "isotope": "11B", "quadrupole_coupling_size_MHz": 1.17, "highest_NQR_line_MHz": 0.589}}}, "ground_state": {"method": "r²SCAN", "program": "dft", "energy_above_hull_meV_per_atom": 24, "magnetic_order": "none"}, "notes_on_the_results": {"notes": ["In 10²¹ V/m², Vzz comes out as −4.65 (asymmetry 0.12) at Pt. That isn't given as a value, since this run lacks the harder PAW data that we use for that element.", "By Löwdin's projections, B1's p orbital along the axis of Vzz holds 0.93 electrons, and the two across it 0.82 each on average; B2's p orbital along the axis of Vzz holds 0.93 electrons, and the two across it 0.81 each on average; B3's p orbital along the axis of Vzz holds 0.94 electrons, and the two across it 0.77 each on average. These counts move charge from anions to cations, so they compare only between sites with like neighbours, and to about 0.03 electron. In our tests an imbalance of under 0.2 electron followed the gradient poorly.", "At Ca, a coarser mesh of k-points may change the gradient by up to a quarter, or by 0.04 × 10²¹ V/m² where it is small."]}, "run_times": {"this_property": ["r²SCAN single point with electric field gradients, 2 runs (26 atoms): 8 s (180 k-points) and 10 s (378 k-points) on 16 vCPUs (AMD EPYC).", "r²SCAN single point (26 atoms, 324 k-points): 16 s on 16 vCPUs (AMD EPYC).", "Together these used 9.1 vCPU-minutes."]}}